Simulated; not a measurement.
{"formula": "Pd4Cu3Ag", "space_group": "P4/mmm", "property": "electric field gradients and quadrupole couplings", "method": {"name": "r²SCAN", "program": "our DFT code", "known_error": "In our tests on 74 crystals, 83 quadrupole couplings of various elements lay typically 10% from the measured ones, and within 25% four times in five, though small ones can be far off."}, "notes": ["The gradients are for atoms at rest. Vzz is the tensor's principal value of largest size. A coupling is the size of eQVzz/h, for the isotope's tabulated quadrupole moment Q (Stone, IAEA, INDC(NDS)-0833, 2021). A site's number counts its element's sites in the structure's order.", "The gradient at Pd is what is left of large parts that cancel. In our repeats of gradients over 0.3 × 10²¹ V/m² that passed our other checks, our DFT code's and VASP's sizes differed by over a quarter at 3 of 36 sites of Pd and 12 of 55 of Pt."], "caution": "Some of these results are doubtful; see the notes after them.", "structure": {"cell": {"a": 4.209, "c": 6.327}, "sites": [["Pd", "4i", 0, 0.5, 0.2347], ["Cu", "1a", 0, 0, 0], ["Cu", "1b", 0, 0, 0.5], ["Cu", "1c", 0.5, 0.5, 0], ["Ag", "1d", 0.5, 0.5, 0.5]], "relaxed_in": "r²SCAN", "starting_structure": "a calculated one from the Alexandria database"}, "values": {"sites": {"Pd": {"Vzz_1e21_V_per_m2": -0.82, "asymmetry": 0.23, "isotope": "105Pd", "quadrupole_coupling_size_MHz": 13.0, "highest_NQR_line_MHz": 3.87}, "Cu1": {"Vzz_1e21_V_per_m2": -0.21, "asymmetry": 0.0, "Vzz_axis": "along c", "isotope": "63Cu", "quadrupole_coupling_size_MHz": 1.12, "highest_NQR_line_MHz": 0.558}, "Cu2": {"Vzz_1e21_V_per_m2": -0.17, "asymmetry": 0.0, "Vzz_axis": "along c", "isotope": "63Cu", "quadrupole_coupling_size_MHz": 0.897, "highest_NQR_line_MHz": 0.448}, "Cu3": {"Vzz_1e21_V_per_m2": 0.03}, "Ag": {"Vzz_1e21_V_per_m2": -0.18, "asymmetry": 0.0}}}, "ground_state": {"method": "r²SCAN", "program": "our DFT code", "energy_above_hull_meV_per_atom": 41, "magnetic_order": "none"}, "notes_on_the_results": {"notes": ["At Cu1, a coarser mesh of k-points changes the gradient by 11%.", "At Cu3, a coarser mesh of k-points changes the gradient by 107%.", "By Löwdin's projections, Cu1's d orbitals hold 9.76 electrons, and dxy + dx²−y² − (dxz + dyz)/2 − dz² is −0.01, with z along the axis of Vzz; Cu2's d orbitals hold 9.79 electrons, and dxy + dx²−y² − (dxz + dyz)/2 − dz² is +0.01, with z along the axis of Vzz; Cu3's d orbitals hold 9.76 electrons, and dxy + dx²−y² − (dxz + dyz)/2 − dz² is −0.01, with z along the axis of Vzz. These counts move charge from anions to cations, so they compare only between sites with like neighbours, and to about 0.03 electron. A positive imbalance makes Vzz more positive, but uneven p orbitals, which aren't counted, often outweigh it.", "At Pd and Ag, a coarser mesh of k-points may change the gradient by up to a quarter, or by 0.04 × 10²¹ V/m² where it is small.", "At Cu3 the asymmetry comes out as 0.00, with Vzz along c, and 63Cu's coupling and highest NQR line as 0.136 and 0.068 MHz. Only Vzz is given as a value, and it shows only that the gradient is near zero, since in a metal so small a one may be mostly the k-mesh's noise.", "The remaining notes are on the crystal's structure and ground state.", "The crystal's relaxation began in space group Pmma with 16 atoms in the primitive cell, and ended within 0.03 Å of the higher symmetry of space group P4/mmm.", "Started from a learned potential's guess instead, DFT relaxes the crystal into another form, with space group P4/mmm and 13.98 Å³ per atom, which is 4 meV per atom lower."]}, "run_times": {"this_property": ["Our DFT code, r²SCAN single point with electric field gradients (8 atoms, 3,528 k-points): 33 s on 16 vCPUs (Intel Xeon).", "Our DFT code, r²SCAN single point with electric field gradients (8 atoms, 1,620 k-points): 48 s on 4 vCPUs (Intel Xeon).", "Our DFT code, r²SCAN single point (8 atoms, 810 k-points): 54 s on 4 vCPUs (Intel Xeon).", "Together these used 16 vCPU-minutes."]}}